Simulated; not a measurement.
{"formula": "Na2Lu2B2TeO10", "space_group": "P2_1/c", "property": "spin–orbit splittings at the band edges", "method": {"name": "r²SCAN with spin–orbit coupling", "program": "dft", "known_error": "In our tests on 11 semiconductors with no atom heavier than tellurium, r²SCAN's split-off energies were typically 5% under the measured ones (in Carrier and Wei, arXiv:cond-mat/0403409), while its gaps are usually too narrow, and its spin splittings have had only one test against measurement (Sakano et al., arXiv:1205.3005)."}, "notes": ["The bands, and so the gap, were made self-consistent with spin–orbit coupling, with no atom moved.", "The crystal has an inversion, which with time reversal keeps every level twofold, so no band's spins are split.", "r²SCAN puts lutetium's filled 4f level too high, so it may form the valence top here or mix into it, where a real crystal's doesn't.", "Coordinates of k are in the reciprocal axes of the conventional cell.", "The remaining notes are on the crystal's structure and ground state.", "The gap in r²SCAN is typically 20 to 30% too narrow, by our tests."], "structure": {"cell": {"a": 6.245, "b": 9.818, "c": 6.652, "beta": 103.54}, "sites": [["Na", "4e", 0.4158, 0.1109, 0.8307], ["Lu", "4e", 0.1265, 0.6663, 0.0225], ["B", "4e", 0.3378, 0.1, 0.3727], ["Te", "2a", 0, 0, 0], ["O", "4e", 0.0041, 0.1519, 0.8211], ["O", "4e", 0.1628, 0.6166, 0.3623], ["O", "4e", 0.1964, 0.0612, 0.4911], ["O", "4e", 0.2919, 0.063, 0.1616], ["O", "4e", 0.4774, 0.6718, 0.0516]], "relaxed_in": "r²SCAN", "starting_structure": "a measured one from the Crystallography Open Database"}, "values": {"r²SCAN_gap_without_the_coupling_eV": 3.84, "r²SCAN_gap_with_the_coupling_eV": 3.77, "valence_top_at": "zone-boundary point k = (0.5, 0, 0)", "conduction_bottom_at": "Γ", "valence_spin_splitting_meV": 0, "valence_spin_splitting_coefficient_α_eV_Å": 0, "conduction_spin_splitting_meV": 0, "conduction_spin_splitting_coefficient_α_eV_Å": 0}, "ground_state": {"method": "r²SCAN", "program": "dft", "energy_above_hull_meV_per_atom": 0, "magnetic_order": "none"}, "notes_on_the_results": {"notes": ["Without the coupling, neither edge is a threefold level that lies clear of the other bands, so no split-off energy is given."]}, "run_times": {"this_property": ["r²SCAN+SOC single point with band energies (34 atoms, 24 k-points, with a search for the band edges over many further k-points): 31 s on 16 vCPUs (AMD EPYC)."]}}